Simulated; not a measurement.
{"formula": "MgF2", "space_group": "Pbcn", "property": "Seebeck coefficient against doping and temperature", "of": {"carriers": "holes"}, "method": {"name": "Boltzmann equation at a constant relaxation time, on HSE06's bands with spin–orbit coupling, as our own script fitted them to its levels and r²SCAN's", "program": "The DFT code and BoltzTraP2 26.3.1"}, "notes": ["BoltzTraP2 interpolated the bands from 143 k-points that symmetry leaves distinct, and misses further points near the edges by about 2 meV.", "Each mass is that of one parabolic band with as many holes and the same conductivity or Seebeck coefficient.", "The values without an axis are for grains of all orientations side by side.", "While one sign of carrier conducts, the coefficient depends on how the relaxation time changes with energy, and not on its length. The second set of values has scattering in proportion to the density of states, which in doped crystals missed measurements by more, nearly always falling short, and sometimes had the wrong sign.", "Doping only moves the Fermi level in the static crystal's bands, which is crude at 10²¹ per cm³. Phonon drag and polarons are left out, and whether the crystal can be so doped or so heated isn't calculated.", "The remaining notes are on the crystal's structure and ground state.", "The gap of a halide in r²SCAN is typically 25 to 35% too narrow, by our tests."], "caution": "Some of these results are doubtful; see the notes after them.", "structure": {"cell": {"a": 4.582, "b": 5.554, "c": 5.045}, "sites": [["Mg", "4c", 0, 0.1565, 0.25], ["F", "8d", 0.2297, 0.1151, 0.5822]], "relaxed_in": "r²SCAN", "starting_structure": "a calculated one from the Materials Cloud three-dimensional crystals database, as copied in the data set Massive Atomic Diversity"}, "values": {"net_doping_per_cm3": [1e+18, 1e+19, 1e+20, 1e+21], "seebeck_coefficient_microvolt_per_K": {"300 K": [778, 580, 385, 213], "600 K": [901, 703, 505, 311], "900 K": [946, 748, 550, 353]}, "seebeck_coefficient_with_scattering_by_density_of_states_microvolt_per_K": {"300 K": [666, 468, 272, 94], "600 K": [810, 612, 415, 227], "900 K": [898, 700, 502, 309]}, "seebeck_coefficient_by_axis_microvolt_per_K": {"a": {"300 K": [750, 552, 357, 186], "600 K": [882, 684, 486, 293], "900 K": [928, 730, 532, 335]}, "b": {"300 K": [847, 649, 453, 271], "600 K": [942, 744, 546, 349], "900 K": [980, 782, 583, 385]}, "c": {"300 K": [833, 635, 438, 251], "600 K": [910, 712, 514, 316], "900 K": [950, 752, 553, 355]}}, "conductivity_over_relaxation_time_1e18_per_ohm_m_s": {"300 K": [0.0046, 0.046, 0.45, 3.9], "600 K": [0.0029, 0.029, 0.29, 2.8], "900 K": [0.0024, 0.024, 0.24, 2.3]}, "conductivity_over_relaxation_time_by_axis_1e18_per_ohm_m_s": {"a": {"300 K": [0.0096, 0.096, 0.93, 7.4], "600 K": [0.0049, 0.049, 0.49, 4.6], "900 K": [0.0037, 0.037, 0.37, 3.6]}, "b": {"300 K": [0.002, 0.02, 0.2, 2.0], "600 K": [0.0019, 0.019, 0.19, 1.9], "900 K": [0.0019, 0.019, 0.19, 1.9]}, "c": {"300 K": [0.0023, 0.023, 0.23, 2.3], "600 K": [0.0018, 0.018, 0.18, 1.8], "900 K": [0.0015, 0.015, 0.15, 1.5]}}, "fermi_level_below_the_valence_band_top_eV": {"300 K": [-0.17, -0.11, -0.05, 0.02], "600 K": [-0.41, -0.29, -0.18, -0.05], "900 K": [-0.68, -0.5, -0.32, -0.14]}, "conductivity_mass_in_electron_masses": {"300 K": [6.1, 6.1, 6.2, 7.3], "600 K": [9.8, 9.8, 9.9, 10], "900 K": [12, 12, 12, 12]}, "seebeck_mass_in_electron_masses": {"300 K": [9.0, 9.1, 9.2, 11], "600 K": [12, 12, 12, 12], "900 K": [11, 11, 11, 11]}, "highest_power_factor_over_relaxation_time_1e10_W_per_m_K2_s": {"300 K": 18, "600 K": 27, "900 K": 29}, "doping_at_that_power_factor_per_cm3": {"300 K": 1e+21, "600 K": 1e+21, "900 K": 1e+21}, "seebeck_coefficient_at_that_power_factor_microvolt_per_K": {"300 K": 213, "600 K": 311, "900 K": 353}, "gap_of_these_bands_eV": 9.66}, "ground_state": {"method": "r²SCAN", "program": "dft", "energy_above_hull_meV_per_atom": 7, "magnetic_order": "none"}, "notes_on_the_results": {"notes": ["The holes are so heavy that they may hop rather than move in bands, which the calculation assumes.", "The bands are r²SCAN's, corrected by a fit to HSE06's own levels at 45 k-points. Near the edges the fit misses a point that is left out of it by about 2 meV, on average.", "The bands have a gap of 9.66 eV, against a gap of 8.27 eV in r²SCAN with spin–orbit coupling.", "Within 0.3 eV of their top, the valence bands have maxima at Γ (one valley), at a point near k = (0.32, 0, 0) (2 valleys, 0.06 eV lower), at the zone-boundary point k = (0, 0.5, 0) (one valley, 0.07 eV lower), at Γ (one valley, 0.19 eV lower) and further off at other points. Here k is in the reciprocal axes of the conventional cell. Valleys with a barrier of under 15 meV between them count as one.", "The highest power factor is sought among the dopings of 10¹⁷ to 10²¹ per cm³ that give the coefficient the carriers' own sign, and leave the Fermi level within 0.5 eV of the gap. At 300, 600 and 900 K it is still rising at one of those limits.", "The remaining notes are on the crystal's structure and ground state.", "The crystal lies 7 meV per atom above another structure of this formula, one from the Materials Project in space group P4_2/mnm."], "on_the_method": {"known_error": "In our only tests with gaps over 1 eV in r²SCAN, on three oxides and TiCoSb, whose gaps reach 2.2 eV, it fell short of all 14 measured coefficients, typically by a third."}}, "run_times": {"this_property": ["r²SCAN+SOC single point with band energies, 4 runs (12 atoms, 72 k-points): from 7 s (bands at 12 k-points) to 13 s (bands at 83 k-points) on 16 vCPUs (AMD EPYC), summing to 39 s.", "Gaussian-process model of a hybrid's correction to the bands, 3 runs: 1 to 2 s each on 4 vCPUs (Intel Xeon), summing to 4 s.", "HSE06+SOC single point with band energies, 2 runs (12 atoms, 36 k-points, light settings): 53 s (bands at 15 k-points) and 58 s (bands at 18 k-points) on 16 vCPUs (AMD EPYC).", "BoltzTraP2, band interpolation and Boltzmann transport (12 atoms, 13 bands, 143 irreducible k-points): 8 s on 4 vCPUs (Intel Xeon).", "BoltzTraP2, band interpolation and search for valleys (12 atoms, 13 bands, 143 irreducible k-points): 3 s on 4 vCPUs (Intel Xeon).", "Together these used 41 vCPU-minutes."]}}